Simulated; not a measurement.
{"formula": "MgAg3Ga7", "space_group": "P3m1", "property": "plasma frequency and Fermi velocity", "method": {"name": "r²SCAN", "program": "The DFT code and BoltzTraP2 26.3.1", "known_error": "In our tests on 28 metals, its plasma frequencies missed the measured ones by 13% in the median and were mostly too high, most of all in the magnets Fe and FeSn, at 1.7 and 2.6 times the measured."}, "notes": ["BoltzTraP2 interpolated the bands from 2206 irreducible k-points. The sums over the Fermi surface are at 300 K, without spin–orbit coupling. The plasma frequency is Drude's, unscreened. All electrons are taken to have one mean free path λ, which isn't calculated. Correlations that make electrons heavier are left out."], "structure": {"cell": {"a": 5.945, "c": 6.508}, "sites": [["Mg", "1a", 0, 0, 0], ["Ag", "3d", 0.1679, 0.8321, 0.3461], ["Ga", "1b", "1/3", "2/3", 0.6972], ["Ga", "3d", 0.5098, 0.4902, 0.0245], ["Ga", "3d", 0.8206, 0.1794, 0.6595]], "relaxed_in": "r²SCAN", "starting_structure": "a calculated one from the Alexandria database"}, "values": {"plasma_frequency_eV": 6.58, "rms_fermi_velocity_1e5_m_per_s": 9.36, "resistivity_times_mean_free_path_1e-16_ohm_m2": 11.3, "lowest_plasma_frequency_eV": 5.28, "highest_plasma_frequency_eV": 7.14, "resistivity_times_mean_free_path_along_best_axis_1e-16_ohm_m2": 9.88, "resistivity_times_mean_free_path_along_worst_axis_1e-16_ohm_m2": 15.6}, "ground_state": {"method": "r²SCAN", "program": "dft", "energy_above_hull_meV_per_atom": 87, "magnetic_order": "none"}, "notes_on_the_results": {"notes": ["The plasma frequency is 7.14 eV in the ab plane and 5.28 along c, with a root mean square of 6.58. On their own k-mesh, these sums have 0.34 states per eV and atom at the Fermi level.", "The resistivity times λ is 9.88 × 10⁻¹⁶ Ω m² in the ab plane and 15.6 along c, with a harmonic mean of 11.3."]}, "run_times": {"this_property": ["r²SCAN single point with band energies (11 atoms, 288 k-points, bands at 55 k-points): 27 s on 4 vCPUs (AMD EPYC).", "r²SCAN single point with band energies, 9 runs (11 atoms, 288 k-points): from 17 s (bands at 131 k-points) to 54 s (bands at 1,103 k-points) on 16 vCPUs (AMD EPYC), summing to 5.3 min.", "BoltzTraP2, band interpolation and Boltzmann transport, 5 runs (11 atoms, 8 bands): from 9 s (55 irreducible k-points) to 40 s (2,206 irreducible k-points) on 4 vCPUs (AMD EPYC), summing to 87 s.", "Together these used 93 vCPU-minutes."]}}